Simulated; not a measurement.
{"formula": "ScTaO4", "space_group": "P2/c", "property": "point defect", "of": {"defect": "W on Ta's site"}, "method": {"name": "HSE06 supercell at one k-point, with the atoms relaxed from where r²SCAN left them after a search in PBEsol, and corrected for its size, with r²SCAN's changes of energy in a larger supercell of 240 atoms", "program": "VASP 6.6.1, with our DFT code for the band gap and the permittivities, and pydefect 0.10.1 for the correction", "known_error": "Twenty donors' levels were 0.13 eV from measured ones on average, but the eight deeper than 0.1 eV were 0.3 off and the worst 1.2; those tests had no larger supercell and no relaxation in the hybrid."}, "notes": ["Charges from +1 to −3 were calculated, in a supercell of 96 atoms whose images lie 11.2 Å apart. There, at one mean-value k-point, away from Γ, VASP relaxed 24 defect structures with PBEsol, and then, with r²SCAN, the best at each charge that the defect held. A relaxation stops, often at its first step in the second functional, once it is predicted to gain under 4 meV more in the first or 8 meV in the second, and that gain is counted. One that runs out of steps may have up to 50 meV left. The size correction (after Kumagai and Oba) uses a static permittivity of 19 to 28 by axis.", "Where W has a partly filled d or f shell, its levels are less sure, since its starting structures and spins are r²SCAN's, and a hybrid too can misplace such a shell.", "Only the nearest neighbours are listed, so longer bonds may be left out.", "In such a compound of Ta, HSE06's gap may be too wide as well as too narrow, and the levels' depths err with it.", "The remaining notes are on the crystal's structure and ground state.", "In a wide-gap oxide of Ti, V, Nb, Ta, Mo or W, the gap in r²SCAN is typically 0 to 15% below the measured edge of absorption, by our tests."], "caution": "Some of these results are doubtful; see the notes after them.", "structure": {"cell": {"a": 4.806, "b": 5.69, "c": 5.111, "beta": 91.41}, "sites": [["Sc", "2e", 0, 0.177, 0.25], ["Ta", "2f", 0.5, 0.6777, 0.25], ["O", "4g", 0.2358, 0.1159, 0.5944], ["O", "4g", 0.2824, 0.3932, 0.0646]], "relaxed_in": "r²SCAN", "starting_structure": "a calculated one from the Materials Project"}, "values": {"host_band_gap_eV": 5.82, "stable_charges": null, "transition_levels": [{"charges": "+1/0", "above_valence_band_eV": 3.97, "below_conduction_band_eV": 1.85}, {"charges": "0/-2", "above_valence_band_eV": null, "below_conduction_band_eV": null}, {"charges": "-2/-3", "above_valence_band_eV": 5.28, "below_conduction_band_eV": 0.54}], "capture_of_a_carrier": {"charge_before": 0, "captures": "hole", "zero_phonon_line_eV": 3.97, "relaxation_energy_eV": 1.11, "mean_phonon_energy_meV": 87, "huang_rhys_factor": 12.7, "classical_barrier_to_nonradiative_capture_eV": 1.83, "emission_peak_if_radiative_eV": 2.86, "emission_width_at_300_K_eV": 0.76}}, "ground_state": {"method": "r²SCAN", "program": "our DFT code", "energy_above_hull_meV_per_atom": 0, "magnetic_order": "none"}, "notes_on_the_results": {"notes": ["VASP then relaxed the perfect cell and five of the defect's structures in HSE06, on the same lattice. The perfect cell's atoms moved by up to 0.01 Å, which gained 0.06 eV, and the defect's structures were given the same moves beforehand. The valence-band top is the perfect cell's highest level, moved by r²SCAN's step from its k-point to the true top. The gap of 5.82 eV is HSE06's by our DFT code on r²SCAN's structure, plus the 0.02 eV by which relaxing widened it at the cell's k-point. These values leave out spin–orbit coupling, which hardly changes the ground state's gap.", "The study in r²SCAN has these doubts. The closed shell at a charge of −1 came out unstable beside a stable open one, from whose structure it wasn't started. So a lower form or spin of it may have been missed, and its energy and levels aren't settled. The hybrid started only from its structures, so a level beside a charge of −1 isn't settled here either.", "With r²SCAN, VASP also relaxed the states that are stable or nearly so in a larger supercell, of 240 atoms whose images lie 15.4 Å apart, and corrected them likewise. That changed their energies by 0.00 eV at +1, 0.00 eV at 0, +0.04 eV at −1, +0.08 eV at −2 and +0.11 eV at −3. HSE06 wasn't run in that cell, and its energies at those charges are given the same changes.", "As the Fermi level rises through the gap, the defect's charge seems to go from +1 to 0, then −2, then −3. (+1/0) lies 3.97 eV above the valence-band top and 1.85 eV below the conduction-band bottom. (0/−2) isn't settled, and came out 4.87 eV above the valence-band top and 0.95 eV below the conduction-band bottom. It takes more than one electron at once (negative U), and there the charge −1 lies 0.14 eV higher. (−2/−3) lies 5.28 eV above the valence-band top and 0.54 eV below the conduction-band bottom.", "Counting from the valence-band top, the study from r²SCAN's energies, in HSE06's gap of 5.80 eV on r²SCAN's structure, has (+1/0) at 4.10 eV; (0/−2) at 4.84 eV; (−2/−3) at 5.14 eV. Not all of that study's levels are settled.", "At a charge of +1, it has 6 O at 1.81 to 2.08 Å, where Ta had 6 O at 1.89 to 2.13 Å. At a charge of 0, with one unpaired electron and 85% of the atoms' spin on one W, it has 6 O at 1.84 to 2.10 Å, where Ta had 6 O at 1.89 to 2.13 Å. At a charge of −2, with one unpaired electron and 79% of the atoms' spin on one W, it has 6 O at 1.94 to 2.14 Å, where Ta had 6 O at 1.89 to 2.13 Å, and lies 0.3 Å off the site. At a charge of −3, it has 6 O at 1.99 to 2.19 Å, where Ta had 6 O at 1.89 to 2.13 Å, and lies 0.4 Å off the site.", "The defect's own relaxation in HSE06 gained 0.00 eV at +1, 0.02 eV at 0, 0.02 eV at −1, 0.02 eV at −2 and 0.03 eV at −3.", "At a charge of 0 the defect can capture a hole from the valence-band top, which frees 3.97 eV. The atoms then move, by 1.7 amu^½ Å in mass-weighted distance, and give 1.11 eV to phonons, so the emission peaks at 2.86 eV. Of that relaxation, 0.34 eV is the correction for the cell's size, mostly for the ions' polarisation beyond it. The motion and its forces are only those within the cell. By the forces that set off that motion, the phonons' mean energy is 87 meV, and so the Huang–Rhys factor is 13. That makes the band 0.73 eV wide at half its height in the cold, and 0.76 eV at 300 K. The two states' parabolas cross 1.8 eV up, which is the classical barrier to capture without light. Any error in HSE06's gap passes into these energies. Stiff modes rule the phonons' mean energy, so the Huang–Rhys factor is a lower bound. In our one test, HSE06 put the emission of C in GaN 0.6 eV too low.", "The remaining notes are on the crystal's structure and ground state.", "Learned potentials relaxed some other structures of this formula and put them higher, and DFT didn't calculate them, so one may still be lower."]}, "run_times": {"this_property": ["Our DFT code, r²SCAN single point (12 atoms, 72 k-points): 14 s on 4 vCPUs (AMD EPYC 7R43).", "Our DFT code, HSE06 single point with band energies (12 atoms, 40 k-points, bands at 13 k-points): 68 s on 16 vCPUs (AMD EPYC).", "Our DFT code, r²SCAN single point with band energies (12 atoms, 144 k-points, bands at 4 k-points): 10 s on 4 vCPUs (AMD EPYC).", "Our DFT code, r²SCAN DFPT Γ-point phonons, permittivity and Born charges with their ground state (12 atoms, 72 k-points, further k-points of its own for the field's response): 18 s on 16 vCPUs (AMD EPYC).", "pydefect, finite-size charge corrections, 35 runs: 2 to 4 s each on 4 vCPUs, summing to 84 s.", "Its runs, timed or not, include those on the perfect crystal, and the semilocal search for the defect's structures."]}}